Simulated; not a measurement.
{"formula": "Na2AgF6", "space_group": "P2_1/c", "property": "effective masses", "method": {"name": "r²SCAN without spin–orbit coupling or phonons, as the bare bands' conductivity masses, averaged over each edge's carriers at 300 K", "program": "The DFT code and BoltzTraP2 26.3.1"}, "notes": ["A carrier's mass is the harmonic mean over directions.", "The distance to the next band is the least at one k-point, among the states within 0.1 eV of the edge.", "The masses are averaged over magnetic domains.", "The moments are held in their order, which a real crystal may have lost at 300 K. Another order, even of nearly the same energy, can halve or double a heavy mass.", "Values are capped at 50 mₑ. A heavier mass is only rough, and the interpolation's noise can make it far too light.", "The remaining notes are on the crystal's structure and ground state.", "r²SCAN can choose the wrong magnetic order, or give one to a crystal that really has none."], "caution": "Some of these results are doubtful; see the notes after them.", "values": {"electron_mass_mₑ": 47, "electron_masses_by_direction_mₑ": {"at 4° from the normal to the ab plane": 19, "along b": "over 50", "at 4° from a": "over 50"}, "electron_density_of_states_mass_mₑ": 21, "effective_density_of_conduction_states_at_300_K_per_cm3": 2.4e+21, "distance_to_the_next_conduction_band_of_its_spin_eV": 0.0, "hole_mass_mₑ": "over 50", "hole_masses_by_direction_mₑ": {"at 19° from the normal to the bc plane": "over 50", "along b": "over 50", "at 19° from c": "over 50"}, "hole_density_of_states_mass_mₑ": 25, "effective_density_of_valence_states_at_300_K_per_cm3": 3.2e+21, "distance_to_the_next_valence_band_of_its_spin_eV": 0.0}, "structure": {"cell": {"a": 5.716, "b": 5.689, "c": 8.85, "beta": 118.27}, "sites": [["Na", "4e", 0.3311, 0.0879, 0.7806], ["Ag", "2a", 0, 0, 0], ["F", "4e", 0.0505, 0.0828, 0.2226], ["F", "4e", 0.237, 0.7333, 0.0937], ["F", "4e", 0.3469, 0.1861, 0.0549]], "relaxed_in": "r²SCAN", "starting_structure": "a calculated one from the Alexandria database"}, "ground_state": {"method": "r²SCAN", "program": "dft", "energy_above_hull_meV_per_atom": 4, "magnetic_order": "antiferromagnetic", "kind_of_order_is_decided_in_this_method": false}, "notes_on_the_results": {"notes": ["Electrons: 19.2 mₑ at 4° from the normal to the ab plane, 140 along b and 200 at 4° from a, with a harmonic mean of 46.8. Their density-of-states mass, with all bands and valleys, is 20.7 mₑ. At the edge's own wavevector, the next band of its spin lies 0.04 eV higher. Among the states within 0.1 eV of the edge, that vertical distance falls to zero.", "Holes: 62 mₑ at 19° from the normal to the bc plane, 160 along b and 430 at 19° from c, with a harmonic mean of 120. Their density-of-states mass, with all bands and valleys, is 25.2 mₑ. At the edge's own wavevector, the next band of its spin lies 0.04 eV lower. Among the states within 0.1 eV of the edge, that vertical distance falls to zero.", "The gap of these bands, 0.86 eV, is well under HSE06's, 2.36, so their edges may be other states than the real ones, or have other shapes.", "The magnetic cell is twice as large as the crystal's primitive cell. That folds the bands, so the next band can be the same one, brought from another wavevector.", "A check of the slopes at some points suggests that the interpolation makes the electrons about 9% too heavy.", "The remaining notes are on the crystal's structure and ground state.", "Learned potentials relaxed some other structures of this formula and put them higher, and DFT didn't calculate them, so one may still be lower.", "The magnetic order is undecided, since the lowest states are too close to rank with confidence.", "The gap depends on the order: in r²SCAN and on the same k-points, another state, with a net moment of 1.0 μB per formula unit, has a gap that is 0.08 eV narrower.", "Without a U, the gap in r²SCAN of a compound with moments on an open d shell can be several times too narrow."], "on_the_method": {"known_error": "We have no test on magnets or on bands as narrow as its electrons' and holes', whose masses depend strongly on the functional, and whose real carriers often hop as small polarons."}}, "run_times": {"this_property": ["r²SCAN single point with band energies, 7 runs (36 atoms, 96 k-points, spin-polarised): from 47 s (bands at 40 k-points) to 2.5 min (bands at 160 k-points) on 16 vCPUs (Intel Xeon), summing to 11 min.", "BoltzTraP2, band interpolation and Boltzmann transport (36 atoms, 16 bands, 69 irreducible k-points): 7 s on 4 vCPUs (Intel Xeon).", "Together these used 3.0 vCPU-hours."]}}